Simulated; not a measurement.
{"formula": "BaCu2O2", "space_group": "I4_1/amd", "property": "vacancy", "of": {"defect": "Ba vacancy", "charge": 0}, "method": {"name": "r²SCAN supercell, relaxed in a fixed cell", "program": "dft", "known_error": "In 25 pure metals the vacancy's energy was 0.3 eV from the measured one on average and up to 1.1 eV off, and five vacancies other than O's in compounds with a gap were 0.2 to 1.1 eV too low; no alloy or metallic compound was checked, and of magnetic compounds only two oxides, whose O vacancies were 0.3 and 0.9 eV too high."}, "notes": ["It is in a supercell of 60 atoms that repeats every 10.4 Å.", "In the compound the chemical potential of Ba is at most its element's, and wherever it is lower, the vacancy costs less by as much.", "Only the neutral defect was calculated, though in a crystal with a gap a charged one may cost less.", "The remaining notes are on the crystal's structure and ground state.", "r²SCAN puts Cu's and Ag's filled d levels too high, so such a compound's gap is typically 0.8 to 1.5 eV too narrow, and can close."], "caution": "Some of these results are doubtful; see the notes after them.", "values": {"formation_energy_with_its_atom_put_in_its_element_eV": 5.28, "the_same_with_no_atom_moved_eV": 6.58, "element_as": "bcc Ba (space group Im-3m)", "change_of_net_moment_muB": 2.0}, "structure": {"origin_choice": 2, "cell": {"a": 5.729, "c": 10.033}, "sites": [["Ba", "4a", 0, 0.75, 0.125], ["Cu", "8d", 0, 0, 0.5], ["O", "8e", 0, 0.25, 0.1372]], "relaxed_in": "r²SCAN", "starting_structure": "a measured one from the Crystallography Open Database"}, "ground_state": {"method": "r²SCAN", "program": "dft", "energy_above_hull_meV_per_atom": 0, "magnetic_order": "none"}, "notes_on_the_results": {"notes": ["Relaxing moves the nearest atoms: 6 O by 0.27 to 0.37 Å outwards. The distances that shorten by 0.4 Å or more, to under 3.6 Å, are 3 Cu–Cu from 3.22 to 2.77 Å, 2 Cu–O from 3.91 to 3.41 Å, 1 Cu–O from 3.91 to 3.47 Å and 1 O–O from 3.81 to 3.40 Å.", "The crystal's gap in r²SCAN is 1.58 eV, and the vacancy leaves 2.0 empty states about 0.1 eV above the valence band.", "Many real oxides, nitrides and halides trap a hole on one or two anions beside a cation's vacancy, and a functional without exact exchange tends to spread it. So such a vacancy's empty levels may lie much deeper in the gap, and nothing here shows that it is a shallow acceptor.", "A learned potential (PET-OMat) gave DFT its first guess, and found no other low minimum by pushing the atoms around this vacancy. From the undistorted crystal, DFT reached the same energy. A further starting structure for DFT had a new bond between two of the vacancy's anions. That gave no clearly lower form."]}, "run_times": {"this_property": ["The learned potential PET-OMat, relaxations of a supercell with a vacancy (59 atoms, 1 defect position): 38 s on 16 vCPUs (Intel Xeon).", "r²SCAN relaxation in a fixed cell, 7 runs (8 k-points): from 47 s (59 atoms, 5 steps) to 1.8 min (59 atoms, spin-polarised, 5 steps) on 16 vCPUs (AMD EPYC), summing to 8.6 min.", "r²SCAN single point, 14 runs (59 atoms, spin-polarised): from 47 s (8 k-points) to 3.1 min (3×3×3 k-mesh) on 16 vCPUs, summing to 18 min.", "r²SCAN single point, 2 runs (10 atoms): 12 s (48 k-points) and 27 s (162 k-points) on 4 vCPUs (Intel Xeon).", "Together these used 7.3 vCPU-hours.", "Its runs, timed or not, include those on the perfect crystal, but not any shared ones behind its element's energy."]}}